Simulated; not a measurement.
{"formula": "Cs2RhBr6", "space_group": "Fm-3m", "property": "electric field gradients and quadrupole couplings", "method": {"name": "r²SCAN+rVV10", "program": "dft", "known_error": "In our tests on 74 crystals, none a known magnet or with a U, 83 quadrupole couplings lay typically 10% from the measured ones, but small ones can be far off, and in four salts with nearly degenerate d orbitals Fe's Mössbauer splittings were mostly 1.6 to 3 times too large."}, "notes": ["The gradients are for atoms at rest. Vzz is the tensor's principal value of largest size. A coupling is the size of eQVzz/h, for the isotope's tabulated quadrupole moment Q (Stone, IAEA, INDC(NDS)-0833, 2021).", "The gradients are those of the magnetic state, whose order, uneven filling of the orbitals or slight distortion can give a site a gradient or an asymmetry that the structure's symmetry forbids. Where it makes a site's atoms differ, the largest is given. An NQR line leaves out the hyperfine field of that order, which would split it.", "The remaining notes are on the crystal's structure and ground state.", "Without a U, r²SCAN+rVV10 can turn an insulating oxide or halide with moments into a metal.", "r²SCAN+rVV10 can give a metal moments that are too large, or that the real one lacks, and can choose the wrong order."], "caution": "Some of these results are doubtful; see the notes after them.", "structure": {"cell": {"a": 10.533}, "sites": [["Cs", "8c", 0.25, 0.25, 0.25], ["Rh", "4a", 0, 0, 0], ["Br", "24e", 0.2361, 0, 0]], "relaxed_in": "r²SCAN+rVV10", "starting_structure": "a calculated one, made by putting other elements into a structure from the Materials Project or the Crystallography Open Database and relaxing it with the learned potential PET-OMat"}, "values": {"sites": {"Cs": {"Vzz_1e21_V_per_m2": 1.33, "asymmetry": 0.0, "isotope": "133Cs", "quadrupole_coupling_size_MHz": 0.11, "highest_NQR_line_MHz": 0.024}, "Rh": {"Vzz_1e21_V_per_m2": 15.5, "asymmetry": 0.0}, "Br": {"Vzz_1e21_V_per_m2": 43.5, "asymmetry": 0.21, "Vzz_axis": "along ⟨100⟩ (towards a neighbouring Rh)", "isotope": "79Br", "quadrupole_coupling_size_MHz": 324, "highest_NQR_line_MHz": 163}}}, "ground_state": {"method": "r²SCAN+rVV10", "program": "dft", "energy_above_hull_meV_per_atom": 20, "magnetic_order": "ferromagnetic", "kind_of_order_is_decided_in_this_method": false}, "notes_on_the_results": {"notes": ["By Löwdin's projections, Br's p orbital along the axis of Vzz holds 1.53 electrons, and the two across it 1.85 each on average. These counts move charge from anions to cations, so they compare only between sites with like neighbours, and to about 0.03 electron. In our tests such counts followed large changes of a gradient, but not always those of about 10%.", "At Cs and Rh, a coarser mesh of k-points may change the gradient by up to a quarter, or by 0.04 × 10²¹ V/m² where it is small.", "The remaining notes are on the crystal's structure and ground state.", "A distortion to a lower symmetry strains the crystal by up to 0.3% and shifts atoms by up to 0.02 Å, which is averaged out in the structure that is given.", "The ground state leaves out spin–orbit coupling, which is strong on Rh, and can change or remove the moments, and with them the order and any gap."]}, "run_times": {"this_property": ["r²SCAN+rVV10 single point with electric field gradients, 2 runs (18 atoms, spin-polarised): 3.3 min (196 k-points) and 4.1 min (392 k-points) on 16 vCPUs (AMD EPYC).", "r²SCAN+rVV10 single point (18 atoms, 256 k-points, spin-polarised): 4.9 min on 16 vCPUs (AMD EPYC).", "Together these used 3.3 vCPU-hours."]}}